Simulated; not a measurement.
{"formula": "Zn(NO3)2·2H2O", "space_group": "P2_1/c", "property": "relaxed structure and formation energy", "method": {"name": "r²SCAN+rVV10", "program": "dft", "known_error": "On layered crystals in our tests, it missed measured formation enthalpies by 0.08 eV per atom and volumes by 1.9% on average. Its competing phases and elements may have used any of our builds. Put on one zero, their energies agreed within 0.13 meV per atom in nine of ten, but about one magnetic run in fifty ended in another state."}, "notes": ["The hull is built from a list of measured and predicted phases of these elements, in the same method. Most of those were relaxed by a learned potential and then loosely by DFT, which in a few left the potential's cell as it was.", "The formation energy leaves out zero-point energy, which matters with so much hydrogen.", "A label such as H1 counts that element's sites, in the structure's order.", "The formation energy is relative to hcp Zn, N₂ molecules, H₂ molecules and O₂ molecules.", "Our list of phases has no other structure of this formula, so none was compared.", "The gap in r²SCAN+rVV10 is typically 20 to 30% too narrow, by our tests."], "values": {"formation_energy_eV_per_atom": -0.833, "energy_above_hull_meV_per_atom": 0, "cohesive_energy_eV_per_atom": 3.73, "band_gap_eV": 3.86, "gap_is_direct": false, "least_direct_gap_eV": 3.89, "density_g_per_cm3": 2.7, "volume_Å3_per_atom": 9.23, "magnetic_order": "none", "dimensions_of_bonding": 2, "is_polar": false, "nearest_neighbours_Å": {"H–O": 0.97, "N–O": 1.22, "Zn–O": 2.02}, "neighbours": {"Zn": "6 O (2 at 2.02, 2 at 2.12 and 2 at 2.16 Å) [ZnO₆ octahedron, angles 83 to 97°]", "N": "3 O (1 at 1.22, 1 at 1.27 and 1 at 1.28 Å)", "H1 and H2": "1 O at 0.97 to 0.98 Å, facing 1 O at 1.85 to 1.94 Å (O–H···O 143 to 161°)", "O1 and O3": "1 N at 1.27 to 1.28 Å and 1 Zn at 2.12 to 2.16 Å (N–O–Zn 122 to 124°)", "O2": "2 H at 0.97 and 0.98 Å (105° apart) and 1 Zn at 2.02 Å", "O4": "1 N at 1.22 Å"}, "lowest_mixture_of_other_formulas": [{"formula": "Zn(NO3)2·4H2O", "space_group": "P2_1/c", "share_of_atoms": 0.7, "formation_energy_eV_per_atom": -0.912, "structure_is_from": "the Materials Project"}, {"formula": "Zn(NO3)2", "space_group": "R-3", "share_of_atoms": 0.3, "formation_energy_eV_per_atom": -0.639, "structure_is_by_analogy": true}], "energy_above_that_mixture_meV_per_atom": -3}, "measured": ["Measured at an unlisted temperature: a = 5.754 Å, b = 5.978 Å, c = 8.557 Å and β = 88.97° (Ribár et al., Zeitschrift für Kristallographie 129, 305, 1969; COD 9008175). The relaxed volume is 5.9% smaller. In the measured cell, the relaxed fractional coordinates put every atom but H within 0.15 Å of its measured place, and every H within 0.29 Å. A measured place of H is often rough, above all where it was found with X-rays, which hardly see H and put it too near the atom that it is bonded to.", "Measured: formation enthalpy -265.36 kcal/mol for Zn(NO3)2(H2O)2 (298.15 K).", "Measured: formation enthalpy -1110.4 kJ/mol for Zn(NO3)2(H2O)2.", "Measured: volume 9.81 Å³/atom (diffraction)."], "structure": {"cell": {"a": 5.575, "b": 5.9, "c": 8.422, "beta": 90.69}, "sites": [["Zn", "2a", 0, 0, 0], ["N", "4e", 0.2541, 0.148, 0.3021], ["H", "4e", 0.2054, 0.6665, 0.1079], ["H", "4e", 0.4119, 0.7197, 0.5165], ["O", "4e", 0.0485, 0.111, 0.2423], ["O", "4e", 0.2406, 0.7551, 0.5092], ["O", "4e", 0.266, 0.2365, 0.93], ["O", "4e", 0.4366, 0.0765, 0.2416]], "relaxed_in": "r²SCAN+rVV10", "before_relaxation": {"source": "a calculated one from the Alexandria database", "space_group": "P2_1/c", "cell": {"a": 5.694, "b": 6.314, "c": 8.749, "beta": 91.14}, "sites": [["Zn", "2a", 0, 0, 0], ["N", "4e", 0.2513, 0.1671, 0.2953], ["H", "4e", 0.1861, 0.6893, 0.12], ["H", "4e", 0.404, 0.7095, 0.5382], ["O", "4e", 0.0456, 0.1306, 0.2385], ["O", "4e", 0.2346, 0.7408, 0.5246], ["O", "4e", 0.2679, 0.22, 0.9182], ["O", "4e", 0.4303, 0.0976, 0.2359]]}}, "notes_on_the_results": {"notes": ["DFT reaches this structure both by itself and after a learned potential has taken the relaxation's first steps. No distortion of lower symmetry was looked for, except any that an order of spins or orbitals brings, so the crystal may be unstable against one.", "Through its 6 O, Zn shares corners with 4 N. Through its 3 O, N shares corners with 2 Zn.", "The strongest bonds, judged by their lengths, form layers, and the shortest contact between those is H–O at 1.85 Å. Between atoms other than H it is O–O at 2.79 Å.", "No moments survive from a start with parallel spins.", "The band gap is indirect, from Γ to the zone-boundary point k = (0, 0.5, 0.5). The least direct gap lies at Γ. Here k is in the reciprocal axes of the conventional cell."]}, "run_times": {"relaxation_and_ground_state": ["The learned potential PET-MAD, first guess at the structure, which DFT may not use (30 atoms): 18 s on 4 vCPUs (AMD EPYC).", "r²SCAN+rVV10 single point, 2 runs (30 atoms, 36 k-points, spin-polarised): 4 to 6 s each on 16 vCPUs (AMD EPYC).", "r²SCAN+rVV10 relaxation, 4 runs (30 atoms): from 5 s (24 k-points, 7 steps) to 18 s (24 k-points, 8 steps) on 16 vCPUs, summing to 40 s.", "r²SCAN+rVV10 single point with band energies, 2 runs (30 atoms, 36 k-points): 6 s (bands at 19 k-points) and 21 s (bands at 97 k-points) on 16 vCPUs (Intel Xeon).", "Together these used 22 vCPU-minutes."]}}